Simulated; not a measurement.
{"formula": "BaCa4Co2N4", "space_group": "P4/ncc", "property": "lattice thermal conductivity", "of": {"temperature_K": 600}, "method": {"name": "the phonons' Boltzmann equation with three-phonon, four-phonon and isotope scattering but none by spins, and wave-like tunnelling between branches, on forces from r²SCAN", "program": "The DFT code, phono3py 4.13 and FourPhonon 1.3, with our own scripts for the force constants", "known_error": "In our test of r²SCAN near 300 K on 44 crystals that are bonded in three dimensions, it lay typically 13% above single crystals' measured values and 50% above polycrystals', and one in ten was off by a factor of 2. None of those was a metal or a magnet, or held hydrogen."}, "notes": ["The conductivity is a mean over directions, for the perfect lattice as it is at 0 K, whether or not that survives to this temperature.", "The force constants were fitted to the forces in 16 randomly displaced supercells, with Born charges found by perturbation theory with PBEsol+U, on the crystal as relaxed in that, with a U of 3.32 eV on Co.", "The strongest bonds set the cubic forces' share, which says little of a loosely held atom.", "The carriers' medians are weighted by the heat that each mode carries, and that of the free path needn't be the product of the other two. These medians follow whichever modes still carry the heat, so more scattering can raise them.", "Branches are counted from the lowest at each wavevector.", "The phonons' mesh has 125 wavevectors, and a listed mode's share of the heat is that of all its equivalent wavevectors together. The modes nearest Γ also stand for the longer waves that the mesh misses, so their shares, and those of the lowest frequencies, depend on the mesh.", "Tunnelling between branches is in the conductivity, and is left out of the shares of the heat and of the medians.", "The heat capacity and the diffusivity too are the vibrations' alone.", "Wavevectors q are in the reciprocal axes of the conventional cell.", "The remaining notes are on the crystal's structure and ground state.", "r²SCAN can choose the wrong magnetic order, or give one to a crystal that really has none."], "caution": "The crystal's structure or ground state is in some doubt; see the notes after the results.", "values": {"conductivity_W_per_m_K": 2.1, "conductivity_by_axis_W_per_m_K": {"a": 1.8, "b": 1.8, "c": 2.9}, "isotopically_pure_conductivity_W_per_m_K": 2.2, "conductivity_in_100_nm_grains_W_per_m_K": 1.7, "conductivity_by_axis_within_one_100_nm_grain_W_per_m_K": {"a": 1.4, "b": 1.4, "c": 2.3}, "frequency_below_which_heat_is_carried_in_100_nm_grains_cm-1": {"50%": 63, "90%": 172}, "percent_of_heat_by_the_lowest_three_branches_in_100_nm_grains": 42, "lattice_thermal_diffusivity_mm2_per_s": 1.0, "isochoric_heat_capacity_MJ_per_m3_K": 2.08, "heat_carriers": {"median_free_path_nm": 15, "median_speed_km_per_s": 2.7, "median_lifetime_ps": 6.5, "percent_of_heat_capacity_that_carries_half_the_heat": 0.62}, "frequency_below_which_heat_is_carried_cm-1": {"50%": 50, "90%": 156}, "percent_of_heat_by_frequency_cm-1": {"0 to 25": 16, "25 to 50": 32, "50 to 75": 20, "75 to 100": 7, "100 to 125": 4, "125 to 150": 8, "150 to 175": 4, "175 to 200": 1, "200 to 225": 1, "over 225": 5}, "percent_of_heat_by_branch": {"1": 26, "2": 16, "3": 12, "4": 2, "5": 2, "6": 5, "7 to 132": 37}, "modes_that_carry_the_most_heat": [{"branch": 1, "at": "q = (1/5, 0, 0)", "equivalent_wavevectors": 4, "frequency_cm-1": 22, "speed_km_per_s": 2.7, "lifetime_ps": 49, "percent_of_heat": 7.3}, {"branch": 3, "at": "q = (1/5, 0, 1/5)", "equivalent_wavevectors": 8, "frequency_cm-1": 50, "speed_km_per_s": 4.3, "lifetime_ps": 8.3, "percent_of_heat": 4.8}, {"branch": 2, "at": "q = (0, 0, 1/5)", "equivalent_wavevectors": 2, "frequency_cm-1": 16, "speed_km_per_s": 2.8, "lifetime_ps": 91, "percent_of_heat": 4.3}, {"branch": 1, "at": "q = (0, 0, 1/5)", "equivalent_wavevectors": 2, "frequency_cm-1": 16, "speed_km_per_s": 2.8, "lifetime_ps": 91, "percent_of_heat": 4.3}, {"branch": 1, "at": "q = (1/5, 0, 1/5)", "equivalent_wavevectors": 8, "frequency_cm-1": 30, "speed_km_per_s": 3.0, "lifetime_ps": 14, "percent_of_heat": 3.9}, {"branch": 3, "at": "q = (1/5, 0, 0)", "equivalent_wavevectors": 4, "frequency_cm-1": 43, "speed_km_per_s": 5.0, "lifetime_ps": 6.7, "percent_of_heat": 3.4}, {"branch": 2, "at": "q = (1/5, 0, 0)", "equivalent_wavevectors": 4, "frequency_cm-1": 25, "speed_km_per_s": 3.1, "lifetime_ps": 16, "percent_of_heat": 3.1}, {"branch": 3, "at": "q = (0, 0, 1/5)", "equivalent_wavevectors": 2, "frequency_cm-1": 33, "speed_km_per_s": 5.2, "lifetime_ps": 17, "percent_of_heat": 2.8}], "heat_capacity_weighted_anharmonic_linewidth_percent_of_frequency": 3.7, "cubic_forces_at_classical_thermal_displacements_percent_of_harmonic": 28, "four_phonon_percent_of_heat_carrying_phonons_scattering": 9, "tunnelling_percent_of_conductivity": 22}, "structure": {"origin_choice": 2, "cell": {"a": 8.317, "c": 12.102}, "sites": [["Ba", "4c", 0.25, 0.25, 0.156], ["Ca", "16g", 0.0844, 0.6302, 0.0944], ["Co", "8f", 0.0931, 0.9069, 0.25], ["N", "16g", 0.069, 0.6257, 0.8951]], "relaxed_in": "r²SCAN", "starting_structure": "a measured one from the Crystallography Open Database"}, "ground_state": {"method": "r²SCAN", "program": "dft", "energy_above_hull_meV_per_atom": 0, "magnetic_order": "antiferromagnetic"}, "notes_on_the_results": {"notes": ["The forces are those of the antiferromagnetic state that was calculated, at 0 K. Its spins then have less symmetry than the crystal, so the fit averages the force constants over their domains, and misses the harmonic forces by 0.2%. Heat that the spins carry is left out, and so is their scattering of phonons. That scattering would lower the lattice's part, above all where the spins are disordered. In our test at 300 K, MnF₂, MnO and MnTe, and NiO and Fe₂O₃ with a U, came out at 0.7 to 1.4 times their measured conductivities, but Cr₂O₃ at 3.4 times.", "The conductivity would be 9% higher without four-phonon scattering, and unchanged in the relaxation-time approximation.", "Our own correction for the longest sound waves, which phono3py's mesh samples poorly, gives 12% of the conductivity.", "The grains' walls are taken to scatter every phonon. The conductivity in grains includes 0.47 W/(m K) of tunnelling, which was calculated again with the walls' scattering added to the modes' widths. The values by axis within one grain include tunnelling.", "Tunnelling isn't calculated again for the mean values without four-phonon scattering and with one isotope of each element, but is held at 0.47 W/(m K).", "By the fitted force constants, the lowest optical mode at Γ is 54 cm⁻¹, moving the atoms mostly along c, with 97% of its kinetic energy on Ba; and the lowest mode of the waves that double the cell, at Z, is 38 cm⁻¹, moving the atoms mostly perpendicular to c, with 36% of its kinetic energy on Ba, 32% on Ca, 20% on Co and 12% on N. Under 40 cm⁻¹ the fit can be off by tens of cm⁻¹, and can hide a weak instability. A mode can be low because its atoms are heavy, so these shares needn't show which atom is held most loosely.", "A separate calculation of its harmonic spectrum, by frozen waves, found no imaginary mode at its own wavevectors.", "The remaining notes are on the crystal's structure and ground state.", "Without a U, the gap in r²SCAN of a compound with moments on an open d shell can be several times too narrow."]}, "run_times": {"this_property": ["Drawing of randomly displaced supercells: 6 s on 4 vCPUs (AMD EPYC).", "r²SCAN single point, 11 runs (spin-polarised): from 5.6 min (440 atoms, 1 k-point) to 21 min (440 atoms, 4 k-points) on 32 vCPUs, summing to 1.8 h.", "r²SCAN single point, 9 runs (1 k-point, spin-polarised): from 3.1 min (264 atoms) to 11 min (440 atoms) on 16 vCPUs, summing to 52 min.", "PBEsol+U single point, 4 runs (88 atoms, spin-polarised): from 44 s (8 k-points) to 2.5 min (36 k-points) on 16 vCPUs, summing to 6.0 min.", "PBEsol+U search for the lowest filling of the orbitals (88 atoms, 2 k-points, spin-polarised, light settings): 80 s on 4 vCPUs (AMD EPYC).", "PBEsol+U relaxation (88 atoms, 3×3×3 k-mesh, spin-polarised, 5 steps): 2.5 min on 16 vCPUs (AMD EPYC).", "PBEsol+U single point with band energies, 2 runs (88 atoms, 36 k-points, spin-polarised): 3.9 min (bands at 17 k-points) and 8.6 min (bands at 53 k-points) on 16 vCPUs (AMD EPYC).", "PBEsol+U DFPT permittivity and Born charges with their ground state (88 atoms, 3×3×3 k-mesh, 4×4×4 k-mesh for the field's response in a reduced basis, spin-polarised): 78 min on 32 vCPUs (Intel Xeon).", "phono3py and FourPhonon, phonon Boltzmann transport with three-phonon scattering and randomly sampled four-phonon processes, after a fit of force constants to given forces (44 atoms, 125 three-phonon q-points): 5.5 min on 16 vCPUs (Intel Xeon).", "Together these used 121 vCPU-hours."]}}